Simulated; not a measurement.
{"formula": "PtS2", "space_group": "P-3m1", "property": "relaxed structure and ground state", "method": {"name": "vdW-DF2", "program": "VASP 6.6.1", "in_general": "The crystal is relaxed with density functional theory in VASP, a plane-wave PAW code, using vdW-DF2, a nonlocal van der Waals functional, with spin. DFT starts from a learned potential's guess (PET-MAD or PET-OMat) where that lies near the starting structure, and from the starting structure too where the guess goes far. A few collinear magnetic orders are tried wherever a moment survives, and the relaxation keeps the starting symmetry unless such an order lowers it. All this is at 0 K, for perfectly ordered crystals, without zero-point energy, spin–orbit coupling or a Hubbard U. VASP gives the energies, forces and stresses, and our own optimiser moves the atoms and the cell, with the stress corrected for the finite cutoff."}, "structure": {"cell": {"a": 3.677, "c": 5.478}, "sites": [["Pt", "1a", 0, 0, 0], ["S", "2d", "1/3", "2/3", 0.2332]], "relaxed_in": "vdW-DF2", "starting_structure": "a measured one from the Crystallography Open Database", "before_relaxation": {"space_group": "P-3m1", "cell": {"a": 3.537, "c": 5.019}, "sites": [["Pt", "1a", 0, 0, 0], ["S", "2d", "1/3", "2/3", 0.25]]}}, "values": {"volume_Å3_per_atom": 21.38, "density_g_per_cm3": 6.71, "formation_energy_eV_per_atom": -0.384, "band_gap_eV": 0.68, "least_direct_gap_eV": 0.86, "magnetic_order": "none"}, "measured": ["Measured at an unlisted temperature: a = 3.537 Å and c = 5.019 Å (Zeitschrift für Physikalische Chemie, Abteilung B: Chemie der Elementarprozesse, Aufbau der Materie 2, 349, 1929; COD 1541044). Cells that old were often given in kX units, and so may be 0.2% too short. The relaxed volume is 18.0% larger. In the measured cell, the relaxed fractional coordinates put every atom within 0.09 Å of its measured place."], "notes_on_the_results": {"notes": ["Relaxed PtS₂: space group P-3m1, 3 atoms in the primitive cell, 21.38 Å³ per atom, 6.71 g/cm³", "Neighbours: Pt has 6 S at 2.48 Å [PtS₆ octahedron, angles 84 to 96°]. S has 3 Pt at 2.48 Å. The shortest Pt–Pt distance is 3.68 Å.", "The strongest bonds, judged by their lengths, form layers, and the shortest contact between those is S–S at 3.61 Å.", "DFT ends in this structure both from the starting structure and from a learned potential's guess.", "Formation energy: −0.384 eV per atom, from fcc Pt (space group Fm-3m) and orthorhombic S₈ (space group Fddd).", "Magnetism: no moments survive from a start with parallel spins.", "Band gap (vdW-DF2): 0.68 eV, indirect, from a point near k = (0, 0.17, 0.18) to a point near k = (0, 0.28, 0.31). At their nearest, the two edges' k-points lie 0.26 Å⁻¹ apart. The least direct gap is 0.86 eV, at a point near k = (0, 0.26, 0.29). Here k is in the reciprocal axes of the conventional cell."]}, "run_times": {"this_calculation": ["VASP, vdW-DF2 single point, 2 runs (3 atoms, 100 k-points, spin-polarised, light settings): 14 to 43 s each on 16 vCPUs.", "The learned potential PET-OMat, finite-difference Hessian to precondition DFT's relaxation, 4 runs (3 atoms): 8 to 10 s each on 4 vCPUs (AMD EPYC), summing to 35 s.", "VASP, vdW-DF2 relaxation, 4 runs (3 atoms): from 38 s (100 k-points, 4 steps) to 67 s (100 k-points, 6 steps) on 16 vCPUs (AMD EPYC), summing to 3.4 min.", "VASP, vdW-DF2 single point with band energies (3 atoms, 384 k-points, bands at 316 k-points): 34 s on 16 vCPUs (AMD EPYC).", "Together these used 81 vCPU-minutes."]}}